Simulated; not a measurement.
{"series": "added I (1/4 for each (1×1) cell), on bare bcc (110) faces of the class: metal", "what_changes": "the material, and with it the slab's cell and thickness", "about": "These values are gathered from the members' own records, and the series may have further members that aren't given here. A pair of members is compared in the methods that have both. The methods disagree on it if two put it in opposite orders, each by more than any stated margin, and it's otherwise too close to tell if one is within that margin. Signs are counted likewise. A percentage is null where the mean size is within the margin. Agreement between methods doesn't show that they're right.", "quantities": [{"quantity": "the mean energy of 1/2 I₂(g) → I(surface), in eV", "methods_and_checks": ["r²SCAN+rVV10, on the lowest structures that a search on learned potentials and DFT's relaxations found. A mean or a change counts from the starting surface. RPBE and rev-vdW-DF2 are single points on the r²SCAN+rVV10 structures and lattice, and of those only rev-vdW-DF2 has dispersion. The cell keeps the untreated lattice, so a modified layer can be strained. Energies have no zero-point, thermal or spin–orbit terms, and none is a barrier. Against measurements, r²SCAN+rVV10 overbound atoms on metals by a mean 12% of their bonds (28% for halogens), where RPBE erred by 5%, and its shifts of levels were off by 38%. Both missed our marks."], "members": [{"member": "bare Nb(110), at 3.3 per nm²", "note": "The added atoms lie on the surface, and break none of its back bonds.", "r²SCAN+rVV10": -3.25, "RPBE": -2.41, "rev-vdW-DF2": -2.92}, {"member": "bare W(110), at 3.5 per nm²", "note": "The added atoms lie on the surface, and break none of its back bonds.", "r²SCAN+rVV10": -2.73, "RPBE": -1.93, "rev-vdW-DF2": -2.48}], "agreement": {"margin": 0.03, "all methods": {"on_each_member's_sign": {"agree": 2, "disagree": 0}, "on_each_pair's_order": {"agree": 1, "disagree": 0}}, "RPBE against r²SCAN+rVV10": {"on_each_member's_sign": {"agree": 2, "disagree": 0}, "on_each_pair's_order": {"agree": 1, "disagree": 0}, "mean_difference": 0.82, "mean_absolute_difference_as_percent_of_the_mean_size": 27.4, "mean_absolute_difference_in_changes_between_members_as_percent_of_their_mean_size": 7.7}, "rev-vdW-DF2 against r²SCAN+rVV10": {"on_each_member's_sign": {"agree": 2, "disagree": 0}, "on_each_pair's_order": {"agree": 1, "disagree": 0}, "mean_difference": 0.29, "mean_absolute_difference_as_percent_of_the_mean_size": 9.7, "mean_absolute_difference_in_changes_between_members_as_percent_of_their_mean_size": 15.4}}}, {"quantity": "the change of the work function, in eV", "methods_and_checks": ["r²SCAN+rVV10, on the lowest structures that a search on learned potentials and DFT's relaxations found. A mean or a change counts from the starting surface. RPBE and rev-vdW-DF2 are single points on the r²SCAN+rVV10 structures and lattice, and of those only rev-vdW-DF2 has dispersion. The cell keeps the untreated lattice, so a modified layer can be strained. Energies have no zero-point, thermal or spin–orbit terms, and none is a barrier. Against measurements, r²SCAN+rVV10 overbound atoms on metals by a mean 12% of their bonds (28% for halogens), where RPBE erred by 5%, and its shifts of levels were off by 38%. Both missed our marks."], "members": [{"member": "bare Nb(110), at 3.3 per nm²", "r²SCAN+rVV10": -0.68, "RPBE": -0.57, "rev-vdW-DF2": -0.61}, {"member": "bare W(110), at 3.5 per nm²", "r²SCAN+rVV10": -0.83, "RPBE": -0.76, "rev-vdW-DF2": -0.82}], "agreement": {"margin": 0.03, "all methods": {"on_each_member's_sign": {"agree": 2, "disagree": 0}, "on_each_pair's_order": {"agree": 1, "disagree": 0}}, "RPBE against r²SCAN+rVV10": {"on_each_member's_sign": {"agree": 2, "disagree": 0}, "on_each_pair's_order": {"agree": 1, "disagree": 0}, "mean_difference": 0.09, "mean_absolute_difference_as_percent_of_the_mean_size": 11.9, "mean_absolute_difference_in_changes_between_members_as_percent_of_their_mean_size": 26.7}, "rev-vdW-DF2 against r²SCAN+rVV10": {"on_each_member's_sign": {"agree": 2, "disagree": 0}, "on_each_pair's_order": {"agree": 1, "disagree": 0}, "mean_difference": 0.04, "mean_absolute_difference_as_percent_of_the_mean_size": 5.3, "mean_absolute_difference_in_changes_between_members_as_percent_of_their_mean_size": 40.0}}}]}